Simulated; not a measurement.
{"formula": "TiSi2", "space_group": "Fddd", "property": "dilute substitutional solute", "of": {"solute": "As"}, "method": {"name": "r²SCAN supercell, relaxed in a fixed cell and corrected for its strain", "program": "dft", "known_error": "In pure non-magnetic metals, plain r²SCAN missed 22 measured heats of solution by 0.13 eV on average and up to 0.5, 32 changes of volume by 0.6 Å³ and up to 3.8, with transition metals' the worst, and 18 bindings with a vacancy by 0.07 eV and up to 0.2, and all three heats at saturation were 0.3 to 0.7 eV too high; no compound was checked."}, "notes": ["One atom of As took the place of one of Si or Ti in a supercell of 48 atoms that repeats every 9.5 Å, and the atoms were relaxed in the fixed cell. Each of two unlike sites was calculated.", "No site between the atoms was calculated. Each relaxation kept its starting symmetry, so a lower form with less would have been missed. Zero-point motion and the entropy of vibrations are left out.", "The remaining notes are on the crystal's structure and ground state.", "A real form can lie above another if it is made at high pressure or temperature. DFT can also misrank two forms, as r²SCAN puts rutile above anatase, and hcp Co above bcc."], "structure": {"origin_choice": 2, "cell": {"a": 4.777, "b": 8.229, "c": 8.523}, "sites": [["Ti", "8a", 0.125, 0.125, 0.125], ["Si", "16f", 0.125, 0.4624, 0.125]], "relaxed_in": "r²SCAN", "starting_structure": "a measured one from the Crystallography Open Database"}, "values": {"replaces": "Si", "heat_of_solution_from_its_element_eV": -0.08, "chemical_potential_of_the_replaced_atom_for_that_heat_from_its_element_eV": 0.0, "heat_of_solution_at_saturation_eV": 0.45, "change_of_volume_Å3_per_solute_atom": 2.2}, "ground_state": {"method": "r²SCAN", "program": "dft", "energy_above_hull_meV_per_atom": 23, "magnetic_order": "none"}, "notes_on_the_results": {"notes": ["Its heat of solution on Si is −0.08 eV, counted from black As (space group Cmce, not its usual form), so dissolving it gives off heat. That is for the growth of the host that favours the solute most, with a chemical potential, counted from the element at 0 K, of 0.00 eV for Si, in equilibrium with solid TiSi from the Materials Project. It would be 3.54 eV on Ti, in the growth that favours each. At saturation the heat on Si is 0.45 eV, with chemical potentials, counted from the elements at 0 K, of −0.53 eV for As and 0.00 eV for Si, in equilibrium with elemental Si and solid TiAs from the Materials Project. The higher that is, the less dissolves.", "Relaxing moves the nearest atoms: 5 Si by 0.07 Å outwards on average; 5 Ti by 0.01 Å inwards on average. By the cell's stress and the host's bulk modulus, each atom of As would swell the crystal by 2.2 Å³, or 16% of a mean atom's volume. No moment was put on the solute.", "The remaining notes are on the crystal's structure and ground state.", "The crystal lies 23 meV per atom above another structure of this formula, one from the Materials Project in space group Cmcm."]}, "run_times": {"this_property": ["Choice of a supercell: 3 s on 16 vCPUs (Intel Xeon).", "r²SCAN single point, 3 runs (6 atoms, 12×12×12 k-mesh): 8 to 13 s each on 4 vCPUs, summing to 33 s.", "r²SCAN single point, 4 runs (48 atoms): from 28 s (3×3×3 k-mesh, spin-polarised) to 1.7 min (6×6×6 k-mesh) on 16 vCPUs, summing to 4.5 min.", "r²SCAN relaxation in a fixed cell, 4 runs (48 atoms, 3×3×3 k-mesh): from 23 s to 47 s (both of those: 4 steps) on 16 vCPUs, summing to 2.2 min.", "Together these used 1.8 vCPU-hours.", "Its runs, timed or not, include those on the perfect crystal, but not any shared ones behind its elements' energies and its competing phases."]}}